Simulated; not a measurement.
{"formula": "CeCdSn2", "space_group": "P4/mmm", "property": "magnetic ground state among collinear orders", "method": {"name": "r²SCAN", "program": "dft", "known_error": "On compounds of Ce, Yb and the actinides in our tests, it told rightly whether a magnet has a net moment or is an antiferromagnet in 29 of 41, and gave moments to 30 of 43 that have no magnetic order. Its competing phases and elements may have used any of our builds. Put on one zero, their energies agreed within 0.13 meV per atom in nine of ten, but about one magnetic run in fifty ended in another state."}, "notes": ["The moments are spins alone, and a site's is that within a sphere whose radius is about 0.4 of its atom's shortest bond.", "The values with spin–orbit coupling rest on a further run, with no atom moved and the spins started along c. All the others leave it out. A small change in Ce's spin doesn't show that the coupling matters little.", "r²SCAN leaves the 4f electron of trivalent Ce at the Fermi level, which can make an insulator a metal. A partly filled 4f shell has several states in r²SCAN, and a calculation can end in one that is up to 0.1 eV per atom above the lowest.", "r²SCAN can give a metal moments that are too large, or that the real one lacks, and can choose the wrong order.", "The moment on Ce is the spin alone, without the orbital moment, which opposes the spin and is usually larger."], "caution": "Some of these results are doubtful; see the notes after them.", "structure": {"cell": {"a": 4.804, "c": 4.475}, "sites": [["Ce", "1a", 0, 0, 0], ["Cd", "1c", 0.5, 0.5, 0], ["Sn", "2e", 0, 0.5, 0.5]], "relaxed_in": "r²SCAN", "starting_structure": "a calculated one from the Open Quantum Materials Database"}, "values": {"magnetic_order": "antiferromagnetic", "kind_of_order_is_decided_in_this_method": false, "net_moment_μB_per_formula_unit": 0.0, "site_moments_μB": {"Ce": [0.91, -0.91]}, "with_spin_orbit": {"sizes_of_spin_moments_μB": {"Ce": 0.89}}, "without_it_on_the_same_k_points": {"sizes_of_spin_moments_μB": {"Ce": 0.91}}, "list_of_orders": [{"order": "the ground state's order (spins opposed in none of the Ce–Ce pairs at 4.48 Å and half at 4.80 Å)", "energy_meV_per_magnetic_atom": -7.4}, {"order": "spins opposed in all of the Ce–Ce pairs at 4.48 Å and none at 4.80 Å", "energy_meV_per_magnetic_atom": -6.7}, {"order": "spins opposed in all of the Ce–Ce pairs at 4.48 Å and half at 4.80 Å", "energy_meV_per_magnetic_atom": -2.8}, {"order": "parallel spins", "energy_meV_per_magnetic_atom": 0}]}, "ground_state": {"method": "r²SCAN", "program": "dft", "energy_above_hull_meV_per_atom": 0}, "notes_on_the_results": {"notes": ["By their coarse meshes of k-points, the list's energies can be several meV off.", "The magnetic order is undecided, since the lowest states are too close to rank with confidence. One of them has a net moment of 0.9 μB per formula unit, and the values are for another. Spins are parallel out to 4.48 Å, and opposed in half of the Ce–Ce pairs at 4.80 Å and in half at 6.57 Å. The spins form alternating (100) layers, 4.8 Å apart.", "This is the lowest state found from seven collinear starts. The list's distances and energies, per Ce, are from rougher runs with fewer k-points, on the structure relaxed from parallel spins. With the full k-points, and relaxed only where that promised a gain, this state lies 3.5 meV per Ce below parallel spins. Relaxing this order promised next to no gain, so its structure is the one to which the parallel start relaxed. The list leaves out further states, from +4.9 up."]}}